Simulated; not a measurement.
{"formula": "K4Mg2PbSn", "space_group": "Amm2", "property": "orbital make-up of the electronic states", "method": {"name": "r²SCAN, with Löwdin's projections of the states", "program": "our DFT code", "known_error": "In our tests on 61 crystals, our DFT code and VASP agreed within 0.05 eV on a centre and 1 point on a share nine times in ten, but another choice of orbitals often changes a share by 10 to 60% of itself, and typically moves a centre by 0.1 eV, or by 0.3 for an early metal's d and 0.7 for a metal's p."}, "notes": ["Our DFT code projects the states on free atoms' orbitals, made orthogonal by Löwdin's method, and our own script averages over energy, so counts and shares are approximate.", "A shell's centre is the mean energy of the middle 80% of its filled states, over all its element's atoms, and its marks are the means around their 10% and 90% points. Its count includes its share of the bonds, so a formally empty shell has one too.", "Energies are from the valence-band top, and states are counted down to −17 eV. A shell may have gaps between its marks, so its centre is a mean and needn't be a level. Weight in a distant band can pull a mark far out, and the centre too.", "The shares of the highest filled and the lowest empty state are means over any states that are degenerate with them. Those within 0.3 eV can differ, since a flatter band nearby can outweigh that state.", "These states are calculated without spin–orbit coupling, which would split Pb 6p and Sn 5p.", "The remaining notes are on the crystal's structure and ground state.", "Without spin–orbit coupling, the gap in r²SCAN of a compound of Pb, Bi or Po can be far wider than the real one, as it is in PbTe and Bi₂Te₃."], "caution": "Some of these results are doubtful; see the notes after them.", "structure": {"cell": {"a": 6.512, "b": 11.063, "c": 8.783}, "sites": [["K", "4d", 0, 0.1703, 0], ["K", "4e", 0.5, 0.172, 0.2743], ["Mg", "4c", 0.2509, 0, 0.6403], ["Pb", "2a", 0, 0, 0.3776], ["Sn", "2b", 0.5, 0, 0.8985]], "relaxed_in": "r²SCAN", "starting_structure": "a calculated one from the Open Quantum Materials Database"}, "values": {"filled_shells": {"K 3p": {"electrons_per_atom": 6.0, "centre_eV": -15.26, "lower_mark_eV": -15.3, "upper_mark_eV": -15.2}, "Pb 6s": {"electrons_per_atom": 1.8, "centre_eV": -8.04, "lower_mark_eV": -8.1, "upper_mark_eV": -6.0}, "Pb 6p": {"electrons_per_atom": 4.0, "centre_eV": -0.89, "lower_mark_eV": -2.5, "upper_mark_eV": -0.3}, "Sn 5s": {"electrons_per_atom": 1.7, "centre_eV": -6.54, "lower_mark_eV": -6.7, "upper_mark_eV": -3.9}, "Sn 5p": {"electrons_per_atom": 4.1, "centre_eV": -0.91, "lower_mark_eV": -2.5, "upper_mark_eV": -0.3}}, "shares_within_0.3_eV_of_the_valence_band_top_percent": {"Pb 6p": 47, "Sn 5p": 40, "the rest": 13}, "shares_within_0.3_eV_of_the_conduction_band_bottom_percent": {"Sn 5p": 10, "Pb 6p": 8, "Sn 5s": 1, "Pb 6s": 1, "the rest": 80}, "shares_of_the_highest_filled_state_percent": {"Sn 5p": 46, "Pb 6p": 45, "the rest": 9}, "shares_of_the_lowest_empty_state_percent": {"Sn 5s": 12, "Sn 5p": 10, "Pb 6s": 10, "Pb 6p": 5, "the rest": 63}}, "ground_state": {"method": "r²SCAN", "program": "our DFT code", "energy_above_hull_meV_per_atom": 0, "magnetic_order": "none"}, "notes_on_the_results": {"notes": ["The highest energy at which K 3p holds most of the states is −15.10 eV, and the next band begins 6.95 eV above that.", "The rest of the states lies in shells that aren't named, such as most elements' outer s, or in no orbital, as between the atoms. At the conduction-band bottom it is so large that the named shells are a poor description. Most metals' empty p shells aren't projected on, so their neighbours' counts and shares take in part of that weight."]}, "run_times": {"this_property": ["Our DFT code, r²SCAN single point with density of states (8 atoms, 5×5×5 k-mesh, 576-point k-mesh for the density of states): 30 s on 16 vCPUs (Intel Xeon)."]}}